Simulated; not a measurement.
{"formula": "K2LiRhH6", "space_group": "P-3m1", "property": "Bader charges", "method": {"name": "r²SCAN, with Bader's analysis of the density", "program": "our DFT code", "known_error": "In our tests on over 100 crystals, our DFT code's and VASP's mean charges of an element differed by 0.01 e in the median, and by about 0.3 e at most, in perchlorates, where our DFT code's match a calculation with all the electrons."}, "notes": ["A Bader charge is not an oxidation state: in a salt it's usually smaller, and in an alloy it also counts how the atoms share the space.", "Our own script averages the atoms' charges, and gives any maximum of the density on a bond between two like atoms of a non-metal or metalloid to those atoms.", "The remaining notes are on the crystal's structure and ground state.", "The gap in r²SCAN is typically 20 to 30% too narrow, by our tests."], "structure": {"cell": {"a": 5.719, "c": 4.891}, "sites": [["K", "2d", "1/3", "2/3", 0.2824], ["Li", "1a", 0, 0, 0], ["Rh", "1b", 0, 0, 0.5], ["H", "6i", 0.1368, 0.8632, 0.6995]], "relaxed_in": "r²SCAN", "starting_structure": "a calculated one, made by putting other elements into a structure from the Materials Project or the Crystallography Open Database and relaxing it with the learned potential PET-OMat"}, "values": {"mean_charges_e": {"K": 0.82, "Li": 0.87, "Rh": 0.08, "H": -0.43}, "mean_basin_volumes_Å3": {"K": 22.8, "Li": 3.5, "Rh": 17.9, "H": 11.9}}, "ground_state": {"method": "r²SCAN", "program": "our DFT code", "energy_above_hull_meV_per_atom": 0, "magnetic_order": "none"}, "run_times": {"this_property": ["Our DFT code, r²SCAN single point with Bader charges (10 atoms, 384 k-points): 13 s on 4 vCPUs (Intel Xeon)."]}}